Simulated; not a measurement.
{"material": "amorphous Mg₀.₆Al₀.₄O₁.₂ on InGaP₂", "family": "amorphous insulators on silicon, germanium and other cubic channels", "design": {"channel": "InGaP2", "host": "Mg", "guest": "Al", "share": 0.4, "nitrogen": 0}, "what": "one periodic stack of amorphous Mg₀.₆Al₀.₄O₁.₂ and InGaP₂(001), with two interfaces", "formula": "Al30Ga24In24Mg45O102P40", "method": "A stack is periodic, with two abrupt interfaces on InGaP₂(001), and has no native oxide, interlayer, hydrogen or fixed charge. Both of the channel's faces end in Ga and In. The insulator has just enough extra anions to take the electrons of the faces' cut bonds. The channel is an unstrained, ordered cell of eight atoms, and not a random alloy. The insulator was melted and quenched between the faces by the learned potential PET-MAD, with every mass set to 25 u, under restraints that keep the channel whole, its back bonds free of anions, the anions apart and the film unpolarised. Then r²SCAN relaxed it for up to about eight steps at one k-point, with the channel's inner planes held, and lined up the two sides by the potentials at their atoms. The insulator's edges are medians over 6 cells of the glass alone, which PET-MAD quenched and r²SCAN relaxed. They are from PBE0 with 1/ε∞ of exact exchange, in one snapshot of PET-MAD's zero-point and 300 K vibrations. The channel's edges are HSE06's at r²SCAN's lattice, with the valence edge raised as spin–orbit coupling raises r²SCAN's. The code is our DFT code, but for the channel's lattice and spin–orbit shift and the glass's ε∞, which are VASP's.", "check_against_measurements": {"summary": "This method failed its check, against internal photoemission from one group on 12 channels and photoemission from seven groups on silicon. Between channels, a change in the insulator's conduction edge over the channel's valence edge was 0.68 eV off (root mean square), where 0.5 was allowed and predicting no change gives 0.70. A change of insulator was 0.69 eV off for electrons, against 0.64, and 0.87 for holes, against 0.92. Without silica, both were about twice as far off as predicting no change. Against internal photoemission, the conduction edges of insulators other than silica lay 0.5 eV too low on silicon, on average, and 0.5 eV too high on germanium. Barriers for holes were 0.7 eV too high on average, and Al₂O₃'s and HfO₂'s on silicon 0.9 to 2.3 eV too high. Nine of the alloy channels weren't compared, SiGe among them. The channel's gap, which the barrier for electrons subtracts, is unchecked, as are the density, the permittivity and the bonds.", "properties": {}}, "caveats": ["The potential feels no long-range field, and it sets where the ions near the interface end up, and so the interface's dipole. Melting eight pairs again in r²SCAN moved their mean barriers by up to 0.7 eV, and the standard errors leave that out.", "A stack has a gap if r²SCAN gives it over 0.3 eV at its one k-point. The others are averaged in, and the mean is unsound if they are the majority.", "By our own rule, a cell is partly crystallised if its cations' strongest Bragg peak is over half a perfect crystal's. Glassy ones have 0.15 to 0.4 of it, and some lie between.", "The hybrid's gaps of these glasses can miss those of real films by about 2 eV either way. Silica's is 9.9 eV against a measured 8.9 (Afanas'ev and Stesmans, 2000)."], "this_stack": {"electron_barrier_ev": 2.26, "hole_barrier_ev": 2.397, "r2scan_gap_at_one_k_point_ev": 1.805}, "mean_of_all_stacks": {"electron_barrier_ev": 1.667, "hole_barrier_ev": 2.991, "percent_with_a_gap": 100.0}, "partly_crystallised": false, "strongest_bragg_peak_of_the_cations": 0.155, "mean_atom_of_the_channel_faces": {"bonds_to_insulator_anions": 2.0, "bonds_to_insulator_cations": 0.25, "bonds_along_the_face": 0.0, "share_with_under_four_bonds": 0.0}, "largest_force_left_ev_angstrom": 0.047, "quench_ps": 14.1, "structure_from_learned_potential": {"lattice_angstrom": [[11.355, 0.0, 0.0], [0.0, 11.355, 0.0], [0.0, 0.0, 33.274]], "sites_fractional": [["Ga", 0.0124, 0.042, 0.4248], ["In", 0.2519, 0.2605, 0.4165], ["Ga", 0.0046, 0.5457, 0.4205], ["In", 0.2304, 0.7452, 0.4243], ["Ga", 0.4934, 0.9536, 0.4241], ["In", 0.7428, 0.2638, 0.4429], ["Ga", 0.4699, 0.4828, 0.4228], ["In", 0.7218, 0.6722, 0.4334], ["P", 0.1001, 0.3853, 0.3848], ["P", 0.3972, 0.1155, 0.386], ["P", 0.1059, 0.8863, 0.3844], ["P", 0.3702, 0.623, 0.3824], ["P", 0.6147, 0.3696, 0.3883], ["P", 0.8698, 0.1436, 0.3877], ["P", 0.6233, 0.8465, 0.3857], ["P", 0.8754, 0.6386, 0.3772], ["Ga", 0.9923, 0.2526, 0.3417], ["In", 0.2517, 0.0002, 0.3418], ["Ga", 0.0014, 0.7585, 0.3395], ["In", 0.2423, 0.4961, 0.3395], ["Ga", 0.5051, 0.2462, 0.3424], ["In", 0.7473, 0.997, 0.3438], ["Ga", 0.4967, 0.7447, 0.3408], ["In", 0.7463, 0.4942, 0.3409], ["P", 0.1144, 0.125, 0.2986], ["P", 0.3856, 0.375, 0.2986], ["P", 0.1144, 0.625, 0.2986], ["P", 0.3856, 0.875, 0.2986], ["P", 0.6144, 0.125, 0.2986], ["P", 0.8856, 0.375, 0.2986], ["P", 0.6144, 0.625, 0.2986], ["P", 0.8856, 0.875, 0.2986], ["Ga", 0.0, 0.0, 0.2559], ["In", 0.25, 0.25, 0.2559], ["Ga", 0.0, 0.5, 0.2559], ["In", 0.25, 0.75, 0.2559], ["Ga", 0.5, 0.0, 0.2559], ["In", 0.75, 0.25, 0.2559], ["Ga", 0.5, 0.5, 0.2559], ["In", 0.75, 0.75, 0.2559], ["P", 0.1144, 0.375, 0.2133], ["P", 0.3856, 0.125, 0.2133], ["P", 0.1144, 0.875, 0.2133], ["P", 0.3856, 0.625, 0.2133], ["P", 0.6144, 0.375, 0.2133], ["P", 0.8856, 0.125, 0.2133], ["P", 0.6144, 0.875, 0.2133], ["P", 0.8856, 0.625, 0.2133], ["Ga", 0.0, 0.25, 0.1706], ["In", 0.25, 0.0, 0.1706], ["Ga", 0.0, 0.75, 0.1706], ["In", 0.25, 0.5, 0.1706], ["Ga", 0.5, 0.25, 0.1706], ["In", 0.75, 0.0, 0.1706], ["Ga", 0.5, 0.75, 0.1706], ["In", 0.75, 0.5, 0.1706], ["P", 0.1144, 0.125, 0.128], ["P", 0.3856, 0.375, 0.128], ["P", 0.1144, 0.625, 0.128], ["P", 0.3856, 0.875, 0.128], ["P", 0.6144, 0.125, 0.128], ["P", 0.8856, 0.375, 0.128], ["P", 0.6144, 0.625, 0.128], ["P", 0.8856, 0.875, 0.128], ["Ga", 0.0013, 0.0048, 0.0858], ["In", 0.2532, 0.2467, 0.0848], ["Ga", 0.0014, 0.4989, 0.0853], ["In", 0.2509, 0.7511, 0.0854], ["Ga", 0.5041, 0.0029, 0.084], ["In", 0.7547, 0.2475, 0.0828], ["Ga", 0.5033, 0.4983, 0.0873], ["In", 0.751, 0.7504, 0.0844], ["P", 0.1166, 0.3739, 0.042], ["P", 0.4026, 0.1388, 0.0412], ["P", 0.1237, 0.8892, 0.0445], ["P", 0.3981, 0.6275, 0.0454], ["P", 0.6244, 0.3884, 0.0428], ["P", 0.9013, 0.1292, 0.0383], ["P", 0.6245, 0.8828, 0.0379], ["P", 0.8938, 0.6282, 0.0412], ["Ga", 0.0472, 0.2312, 0.9937], ["In", 0.2693, 0.0069, 0.0019], ["Ga", 0.9924, 0.7794, 0.0046], ["In", 0.2682, 0.4932, 0.0062], ["Ga", 0.4948, 0.293, 0.9981], ["In", 0.7793, 0.9935, 0.995], ["Ga", 0.5351, 0.7274, 0.0013], ["In", 0.755, 0.5146, 0.997], ["Al", 0.8243, 0.4514, 0.7668], ["O", 0.9694, 0.7061, 0.6124], ["O", 0.2024, 0.2759, 0.6169], ["Mg", 0.5424, 0.5761, 0.5074], ["O", 0.0044, 0.1584, 0.6555], ["O", 0.076, 0.0243, 0.9069], ["O", 0.2938, 0.0498, 0.5964], ["O", 0.1518, 0.1176, 0.4408], ["O", 0.1141, 0.6706, 0.8873], ["O", 0.5432, 0.0801, 0.8819], ["O", 0.6082, 0.8014, 0.6821], ["O", 0.6028, 0.2268, 0.4913], ["Mg", 0.9337, 0.1305, 0.9086], ["Mg", 0.4344, 0.7809, 0.5005], ["O", 0.5968, 0.5273, 0.8301], ["O", 0.7444, 0.8913, 0.7416], ["O", 0.8439, 0.7023, 0.702], ["O", 0.5725, 0.2333, 0.9548], ["Mg", 0.7984, 0.1667, 0.8375], ["O", 0.1882, 0.7487, 0.6028], ["Al", 0.1329, 0.3629, 0.5778], ["Al", 0.808, 0.0344, 0.7496], ["O", 0.3202, 0.245, 0.8984], ["O", 0.0938, 0.6493, 0.4521], ["O", 0.5897, 0.0307, 0.5519], ["Mg", 0.8006, 0.98, 0.5959], ["Al", 0.6718, 0.0222, 0.9032], ["O", 0.743, 0.0695, 0.7948], ["O", 0.7634, 0.106, 0.9423], ["Mg", 0.6252, 0.3055, 0.616], ["Al", 0.477, 0.4819, 0.8609], ["Mg", 0.5422, 0.4123, 0.7868], ["O", 0.0825, 0.5029, 0.5945], ["O", 0.1732, 0.1462, 0.9764], ["Al", 0.5468, 0.0866, 0.5059], ["Al", 0.0518, 0.9289, 0.77], ["Mg", 0.5665, 0.8428, 0.5742], ["O", 0.9248, 0.9945, 0.4678], ["Mg", 0.6647, 0.7014, 0.7246], ["Al", 0.2489, 0.8624, 0.7149], ["O", 0.3684, 0.6237, 0.52], ["Al", 0.9279, 0.5792, 0.6879], ["Mg", 0.964, 0.6897, 0.4939], ["O", 0.1629, 0.3614, 0.833], ["Mg", 0.295, 0.2465, 0.8347], ["Mg", 0.2618, 0.02, 0.4701], ["Al", 0.6975, 0.4815, 0.662], ["O", 0.711, 0.1253, 0.6185], ["O", 0.8294, 0.5471, 0.644], ["O", 0.952, 0.562, 0.9393], ["O", 0.7822, 0.3944, 0.949], ["O", 0.4535, 0.9636, 0.7958], ["O", 0.4275, 0.5172, 0.759], ["Mg", 0.2877, 0.6923, 0.8719], ["Mg", 0.4941, 0.239, 0.9007], ["Mg", 0.1646, 0.6815, 0.7792], ["O", 0.1798, 0.9948, 0.5195], ["Al", 0.48, 0.4777, 0.7116], ["O", 0.7408, 0.1145, 0.7091], ["O", 0.0076, 0.2793, 0.5691], ["Mg", 0.417, 0.6859, 0.7764], ["O", 0.9395, 0.3746, 0.7925], ["O", 0.5799, 0.4786, 0.6258], ["O", 0.5852, 0.7334, 0.5261], ["O", 0.4787, 0.2043, 0.6112], ["O", 0.0658, 0.9545, 0.6053], ["Mg", 0.8644, 0.7562, 0.7601], ["O", 0.8992, 0.0652, 0.5563], ["O", 0.9847, 0.2757, 0.9437], ["O", 0.1623, 0.5208, 0.7593], ["O", 0.973, 0.1972, 0.8534], ["Al", 0.3091, 0.0011, 0.5475], ["Mg", 0.6294, 0.9064, 0.7885], ["O", 0.8673, 0.5769, 0.5364], ["O", 0.0973, 0.7504, 0.9638], ["O", 0.8411, 0.9356, 0.6524], ["Al", 0.0488, 0.8152, 0.5845], ["O", 0.5574, 0.4202, 0.9014], ["O", 0.161, 0.3209, 0.7079], ["O", 0.697, 0.3627, 0.7667], ["Mg", 0.293, 0.4059, 0.9181], ["O", 0.3537, 0.8824, 0.6755], ["Mg", 0.3662, 0.2901, 0.5039], ["O", 0.3403, 0.54, 0.5942], ["Al", 0.5719, 0.0805, 0.6022], ["O", 0.721, 0.3281, 0.6664], ["O", 0.3711, 0.3711, 0.4501], ["Mg", 0.7433, 0.7537, 0.916], ["O", 0.8886, 0.8639, 0.971], ["Al", 0.7124, 0.2592, 0.9346], ["O", 0.3809, 0.539, 0.6765], ["O", 0.539, 0.9479, 0.6243], ["Mg", 0.4931, 0.5527, 0.9396], ["Al", 0.3456, 0.4885, 0.5458], ["O", 0.7656, 0.812, 0.819], ["O", 0.6402, 0.6317, 0.9685], ["O", 0.5989, 0.993, 0.4669], ["O", 0.3751, 0.5506, 0.8935], ["O", 0.7513, 0.6263, 0.8734], ["O", 0.3652, 0.8785, 0.4534], ["Al", 0.8671, 0.8972, 0.8465], ["O", 0.4039, 0.4102, 0.972], ["Mg", 0.7672, 0.9309, 0.4703], ["O", 0.1881, 0.503, 0.9506], ["O", 0.0045, 0.807, 0.5346], ["O", 0.9, 0.8035, 0.8881], ["Mg", 0.6534, 0.2678, 0.7195], ["Al", 0.3187, 0.0392, 0.7876], ["O", 0.7965, 0.5996, 0.783], ["O", 0.1285, 0.8916, 0.6848], ["Mg", 0.4243, 0.979, 0.8537], ["Al", 0.9277, 0.413, 0.9271], ["Mg", 0.2201, 0.926, 0.636], ["Mg", 0.0555, 0.3969, 0.7464], ["Mg", 0.857, 0.2309, 0.5456], ["Al", 0.6198, 0.3486, 0.5253], ["O", 0.4863, 0.3225, 0.7156], ["O", 0.7328, 0.2678, 0.8821], ["O", 0.2833, 0.7264, 0.7364], ["Al", 0.098, 0.6189, 0.9364], ["O", 0.6198, 0.8859, 0.924], ["Al", 0.1067, 0.6287, 0.6248], ["Mg", 0.2758, 0.4752, 0.8012], ["Mg", 0.9338, 0.6279, 0.8778], ["O", 0.5528, 0.6055, 0.4488], ["O", 0.4746, 0.4065, 0.5313], ["O", 0.9597, 0.0138, 0.7382], ["O", 0.3527, 0.9792, 0.9468], ["O", 0.8028, 0.0182, 0.8735], ["Al", 0.4498, 0.8639, 0.9281], ["O", 0.9938, 0.954, 0.8198], ["O", 0.6758, 0.4714, 0.5001], ["Al", 0.1413, 0.2316, 0.6669], ["Mg", 0.0254, 0.863, 0.9228], ["O", 0.0302, 0.7774, 0.7683], ["Al", 0.4844, 0.8333, 0.6545], ["Mg", 0.99, 0.9816, 0.6775], ["O", 0.5861, 0.7275, 0.7813], ["Mg", 0.817, 0.7633, 0.6419], ["O", 0.3934, 0.8321, 0.881], ["O", 0.9295, 0.4372, 0.8743], ["O", 0.4399, 0.7347, 0.9574], ["Mg", 0.337, 0.7147, 0.5753], ["Mg", 0.2363, 0.1026, 0.9213], ["O", 0.0839, 0.5916, 0.6751], ["Mg", 0.0071, 0.9755, 0.5199], ["O", 0.2105, 0.9533, 0.7606], ["Mg", 0.3256, 0.2476, 0.7216], ["Mg", 0.8198, 0.1828, 0.661], ["Mg", 0.7159, 0.4504, 0.8743], ["O", 0.8836, 0.5401, 0.4581], ["Mg", 0.234, 0.572, 0.7088], ["Al", 0.3298, 0.1769, 0.6236], ["O", 0.2428, 0.3738, 0.5384], ["Al", 0.8288, 0.4681, 0.5004], ["O", 0.2791, 0.1502, 0.6728], ["O", 0.3208, 0.1874, 0.7752], ["O", 0.3868, 0.1065, 0.5085], ["O", 0.8009, 0.7668, 0.4803], ["Mg", 0.9117, 0.5458, 0.5914], ["Al", 0.6927, 0.6606, 0.8189], ["Al", 0.4508, 0.5651, 0.63], ["O", 0.3864, 0.8671, 0.5485], ["O", 0.4142, 0.3782, 0.8283], ["O", 0.2647, 0.0626, 0.8396], ["O", 0.6227, 0.5411, 0.7036], ["O", 0.9081, 0.4631, 0.7214], ["Al", 0.0099, 0.3449, 0.8385], ["O", 0.7421, 0.8154, 0.5866], ["O", 0.2954, 0.6467, 0.8166], ["Mg", 0.0283, 0.1202, 0.5947], ["O", 0.7103, 0.3139, 0.5647], ["Mg", 0.7003, 0.9474, 0.6858], ["Mg", 0.091, 0.0624, 0.8494], ["O", 0.467, 0.72, 0.6173], ["O", 0.8486, 0.3142, 0.4914], ["Mg", 0.7556, 0.724, 0.5375]]}, "structure_after_r2scan": {"lattice_angstrom": [[11.355, 0.0, 0.0], [0.0, 11.355, 0.0], [0.0, 0.0, 33.274]], "sites_fractional": [["Ga", 0.0075, 0.0377, 0.4262], ["In", 0.2489, 0.2537, 0.4168], ["Ga", 0.0057, 0.5356, 0.4211], ["In", 0.2276, 0.7404, 0.4237], ["Ga", 0.4881, 0.9459, 0.4251], ["In", 0.7313, 0.2552, 0.4432], ["Ga", 0.4638, 0.4778, 0.4236], ["In", 0.706, 0.6764, 0.4321], ["P", 0.0998, 0.3794, 0.3842], ["P", 0.3958, 0.1111, 0.3864], ["P", 0.1017, 0.8828, 0.3848], ["P", 0.3676, 0.6194, 0.3821], ["P", 0.61, 0.3662, 0.3887], ["P", 0.867, 0.1415, 0.3882], ["P", 0.6168, 0.8442, 0.3846], ["P", 0.8721, 0.634, 0.3798], ["Ga", 0.9896, 0.2489, 0.3416], ["In", 0.2487, 0.997, 0.3424], ["Ga", 0.9965, 0.7542, 0.3404], ["In", 0.2401, 0.4929, 0.3393], ["Ga", 0.5027, 0.2439, 0.3425], ["In", 0.7469, 0.9956, 0.3443], ["Ga", 0.4924, 0.7409, 0.3402], ["In", 0.7443, 0.4918, 0.3417], ["P", 0.1144, 0.125, 0.2986], ["P", 0.3856, 0.375, 0.2986], ["P", 0.1144, 0.625, 0.2986], ["P", 0.3856, 0.875, 0.2986], ["P", 0.6144, 0.125, 0.2986], ["P", 0.8856, 0.375, 0.2986], ["P", 0.6144, 0.625, 0.2986], ["P", 0.8856, 0.875, 0.2986], ["Ga", 0.0, 0.0, 0.2559], ["In", 0.25, 0.25, 0.2559], ["Ga", 0.0, 0.5, 0.2559], ["In", 0.25, 0.75, 0.2559], ["Ga", 0.5, 0.0, 0.2559], ["In", 0.75, 0.25, 0.2559], ["Ga", 0.5, 0.5, 0.2559], ["In", 0.75, 0.75, 0.2559], ["P", 0.1144, 0.375, 0.2133], ["P", 0.3856, 0.125, 0.2133], ["P", 0.1144, 0.875, 0.2133], ["P", 0.3856, 0.625, 0.2133], ["P", 0.6144, 0.375, 0.2133], ["P", 0.8856, 0.125, 0.2133], ["P", 0.6144, 0.875, 0.2133], ["P", 0.8856, 0.625, 0.2133], ["Ga", 0.0, 0.25, 0.1706], ["In", 0.25, 0.0, 0.1706], ["Ga", 0.0, 0.75, 0.1706], ["In", 0.25, 0.5, 0.1706], ["Ga", 0.5, 0.25, 0.1706], ["In", 0.75, 0.0, 0.1706], ["Ga", 0.5, 0.75, 0.1706], ["In", 0.75, 0.5, 0.1706], ["P", 0.1144, 0.125, 0.128], ["P", 0.3856, 0.375, 0.128], ["P", 0.1144, 0.625, 0.128], ["P", 0.3856, 0.875, 0.128], ["P", 0.6144, 0.125, 0.128], ["P", 0.8856, 0.375, 0.128], ["P", 0.6144, 0.625, 0.128], ["P", 0.8856, 0.875, 0.128], ["Ga", 0.002, 0.0025, 0.0859], ["In", 0.2516, 0.2473, 0.0847], ["Ga", 0.0009, 0.4976, 0.0851], ["In", 0.2551, 0.746, 0.0854], ["Ga", 0.503, 0.0004, 0.0841], ["In", 0.7546, 0.2482, 0.0833], ["Ga", 0.5032, 0.4974, 0.0863], ["In", 0.7485, 0.7508, 0.084], ["P", 0.1103, 0.3687, 0.0416], ["P", 0.4011, 0.1361, 0.0423], ["P", 0.1258, 0.8842, 0.0459], ["P", 0.3911, 0.6186, 0.0435], ["P", 0.6299, 0.3903, 0.043], ["P", 0.8962, 0.1249, 0.0399], ["P", 0.6151, 0.8745, 0.037], ["P", 0.8906, 0.6259, 0.0423], ["Ga", 0.0384, 0.2214, 0.9945], ["In", 0.2671, 0.0034, 0.0031], ["Ga", 0.9937, 0.7747, 0.0069], ["In", 0.2608, 0.4803, 0.0023], ["Ga", 0.4964, 0.2896, 0.0016], ["In", 0.7723, 0.988, 0.9975], ["Ga", 0.5288, 0.7154, 0.9986], ["In", 0.7588, 0.5171, 0.9935], ["Al", 0.8114, 0.44, 0.7681], ["O", 0.9576, 0.6839, 0.6112], ["O", 0.1898, 0.2575, 0.6168], ["Mg", 0.5379, 0.5604, 0.5081], ["O", 0.9901, 0.1399, 0.6554], ["O", 0.0567, 0.0126, 0.9085], ["O", 0.2809, 0.0313, 0.5963], ["O", 0.1492, 0.1116, 0.4411], ["O", 0.0953, 0.6438, 0.887], ["O", 0.5261, 0.0717, 0.8845], ["O", 0.5767, 0.7903, 0.689], ["O", 0.5925, 0.2101, 0.4917], ["Mg", 0.9149, 0.1205, 0.9088], ["Mg", 0.4306, 0.7648, 0.5006], ["O", 0.5809, 0.5101, 0.8295], ["O", 0.735, 0.8684, 0.7443], ["O", 0.8307, 0.6835, 0.6975], ["O", 0.5597, 0.2203, 0.9572], ["Mg", 0.7836, 0.1492, 0.8381], ["O", 0.1751, 0.7277, 0.6017], ["Al", 0.1239, 0.3429, 0.5768], ["Al", 0.7902, 0.0149, 0.7519], ["O", 0.2967, 0.2324, 0.898], ["O", 0.094, 0.6439, 0.4511], ["O", 0.5786, 0.0122, 0.5531], ["Mg", 0.7851, 0.967, 0.5963], ["Al", 0.6542, 0.0091, 0.905], ["O", 0.7228, 0.0521, 0.7962], ["O", 0.7471, 0.0917, 0.9442], ["Mg", 0.6145, 0.2864, 0.6152], ["Al", 0.4638, 0.4615, 0.8604], ["Mg", 0.5266, 0.3954, 0.7857], ["O", 0.071, 0.482, 0.5929], ["O", 0.1638, 0.1357, 0.978], ["Al", 0.5378, 0.0702, 0.5072], ["Al", 0.0323, 0.9113, 0.7726], ["Mg", 0.5573, 0.8221, 0.5762], ["O", 0.9206, 0.9849, 0.4684], ["Mg", 0.6422, 0.6815, 0.7267], ["Al", 0.2269, 0.8473, 0.7141], ["O", 0.3619, 0.6074, 0.5195], ["Al", 0.9141, 0.5571, 0.6855], ["Mg", 0.956, 0.672, 0.4921], ["O", 0.1521, 0.3595, 0.8429], ["Mg", 0.2789, 0.2289, 0.8347], ["Mg", 0.2553, 0.0086, 0.47], ["Al", 0.6841, 0.4602, 0.6623], ["O", 0.6959, 0.111, 0.6179], ["O", 0.8201, 0.5141, 0.6434], ["O", 0.935, 0.544, 0.9441], ["O", 0.7682, 0.3789, 0.9505], ["O", 0.4341, 0.95, 0.7967], ["O", 0.4118, 0.5059, 0.7588], ["Mg", 0.2698, 0.6792, 0.8713], ["Mg", 0.4669, 0.2269, 0.9063], ["Mg", 0.1472, 0.6651, 0.7783], ["O", 0.1721, 0.9745, 0.5182], ["Al", 0.465, 0.4611, 0.712], ["O", 0.7228, 0.093, 0.711], ["O", 0.9993, 0.2583, 0.5677], ["Mg", 0.3984, 0.6751, 0.7757], ["O", 0.9311, 0.369, 0.7943], ["O", 0.5682, 0.4606, 0.6256], ["O", 0.58, 0.7162, 0.5278], ["O", 0.4647, 0.1861, 0.6114], ["O", 0.0533, 0.9349, 0.6008], ["Mg", 0.854, 0.7342, 0.7538], ["O", 0.883, 0.0473, 0.5556], ["O", 0.973, 0.2611, 0.9447], ["O", 0.1504, 0.5026, 0.7594], ["O", 0.9618, 0.1836, 0.8525], ["Al", 0.2986, 0.9818, 0.5476], ["Mg", 0.6097, 0.8879, 0.7905], ["O", 0.8494, 0.5581, 0.5371], ["O", 0.0857, 0.7357, 0.9636], ["O", 0.8255, 0.9252, 0.6541], ["Al", 0.0367, 0.7928, 0.583], ["O", 0.5433, 0.4001, 0.9008], ["O", 0.1431, 0.302, 0.7083], ["O", 0.6869, 0.3475, 0.7684], ["Mg", 0.2339, 0.399, 0.898], ["O", 0.3305, 0.8666, 0.6743], ["Mg", 0.3615, 0.2751, 0.5041], ["O", 0.3304, 0.5238, 0.5937], ["Al", 0.5568, 0.0616, 0.6032], ["O", 0.7026, 0.3067, 0.668], ["O", 0.3667, 0.3635, 0.4506], ["Mg", 0.7125, 0.7324, 0.9127], ["O", 0.893, 0.8678, 0.9762], ["Al", 0.6978, 0.2449, 0.9358], ["O", 0.3671, 0.518, 0.6761], ["O", 0.5287, 0.9292, 0.6261], ["Mg", 0.4705, 0.5305, 0.9385], ["Al", 0.3375, 0.4727, 0.5453], ["O", 0.7268, 0.8003, 0.8279], ["O", 0.6375, 0.6282, 0.9653], ["O", 0.593, 0.9773, 0.4684], ["O", 0.358, 0.5332, 0.8902], ["O", 0.738, 0.603, 0.8727], ["O", 0.3607, 0.8679, 0.4533], ["Al", 0.8435, 0.8794, 0.8499], ["O", 0.4092, 0.4066, 0.9769], ["Mg", 0.7641, 0.9221, 0.474], ["O", 0.1752, 0.4846, 0.9474], ["O", 0.9893, 0.7874, 0.5335], ["O", 0.8793, 0.7864, 0.8918], ["Mg", 0.6397, 0.2495, 0.7216], ["Al", 0.2973, 0.0218, 0.7885], ["O", 0.7786, 0.5905, 0.782], ["O", 0.1067, 0.8774, 0.684], ["Mg", 0.4079, 0.9686, 0.8549], ["Al", 0.9127, 0.3966, 0.9289], ["Mg", 0.1997, 0.9082, 0.6349], ["Mg", 0.0403, 0.3833, 0.7456], ["Mg", 0.8472, 0.2143, 0.5449], ["Al", 0.6127, 0.3335, 0.5245], ["O", 0.4719, 0.3069, 0.7203], ["O", 0.7319, 0.2519, 0.8842], ["O", 0.2633, 0.7112, 0.735], ["Al", 0.0813, 0.6026, 0.9373], ["O", 0.5997, 0.8714, 0.9238], ["Al", 0.0954, 0.6063, 0.6234], ["Mg", 0.2669, 0.4658, 0.8007], ["Mg", 0.9172, 0.6127, 0.8789], ["O", 0.5424, 0.6028, 0.4501], ["O", 0.4689, 0.3924, 0.5317], ["O", 0.9428, 0.0, 0.7414], ["O", 0.3394, 0.9666, 0.9473], ["O", 0.7868, 0.0055, 0.8757], ["Al", 0.4327, 0.8491, 0.9282], ["O", 0.9722, 0.9313, 0.8225], ["O", 0.6673, 0.4504, 0.4954], ["Al", 0.1273, 0.2141, 0.6667], ["Mg", 0.0014, 0.8554, 0.9266], ["O", 0.0128, 0.7607, 0.7682], ["Al", 0.4647, 0.8183, 0.6561], ["Mg", 0.9712, 0.9718, 0.6815], ["O", 0.5669, 0.711, 0.782], ["Mg", 0.8167, 0.7536, 0.6406], ["O", 0.3735, 0.82, 0.8813], ["O", 0.9182, 0.4235, 0.8767], ["O", 0.4269, 0.7164, 0.9561], ["Mg", 0.327, 0.6977, 0.5752], ["Mg", 0.2162, 0.0909, 0.9223], ["O", 0.0706, 0.5704, 0.6738], ["Mg", 0.9998, 0.9583, 0.5214], ["O", 0.1898, 0.935, 0.7613], ["Mg", 0.3082, 0.2313, 0.7227], ["Mg", 0.8003, 0.1604, 0.6621], ["Mg", 0.7023, 0.4306, 0.8745], ["O", 0.8963, 0.5222, 0.4611], ["Mg", 0.2207, 0.5553, 0.7083], ["Al", 0.316, 0.1581, 0.6238], ["O", 0.2359, 0.3566, 0.5381], ["Al", 0.8215, 0.4516, 0.4995], ["O", 0.2655, 0.134, 0.6732], ["O", 0.2952, 0.1707, 0.7762], ["O", 0.3785, 0.0904, 0.5091], ["O", 0.7923, 0.7549, 0.4804], ["Mg", 0.8986, 0.5201, 0.5908], ["Al", 0.6736, 0.6453, 0.8194], ["Al", 0.4393, 0.5473, 0.63], ["O", 0.3776, 0.849, 0.5487], ["O", 0.3968, 0.3617, 0.8272], ["O", 0.2451, 0.0459, 0.8404], ["O", 0.6084, 0.5223, 0.7035], ["O", 0.8932, 0.4504, 0.7224], ["Al", 0.9966, 0.3339, 0.8408], ["O", 0.734, 0.8011, 0.588], ["O", 0.2767, 0.637, 0.8158], ["Mg", 0.0128, 0.1018, 0.5948], ["O", 0.7029, 0.3021, 0.5642], ["Mg", 0.6825, 0.9255, 0.6881], ["Mg", 0.0718, 0.0429, 0.8509], ["O", 0.4555, 0.7032, 0.6187], ["O", 0.8402, 0.2968, 0.4911], ["Mg", 0.7516, 0.7102, 0.5387]]}, "definitions": "The barrier for holes is the channel's valence edge less the insulator's, and that for electrons is the insulator's conduction edge less the channel's. By our own rule, the glass's valence edge passes over one filled level for every 20 anions, which in oxides usually puts it 0.2 to 0.7 eV under the highest, and with nitrogen can put it further. Its conduction edge passes over up to as many empty levels that are spread over fewer than ten atoms.", "run_times": ["r²SCAN and HSE06 on the channel's crystal in our DFT code (8 atoms): 85 s on 16 vCPUs (Intel Xeon).", "melt, quench and vibrations of the glass with PET-MAD, 6 runs (132 atoms): 1,480 to 3,333 s each on 4 vCPUs (AMD EPYC, Intel Xeon).", "r²SCAN relaxation of the glass in our DFT code, 6 runs (132 atoms): 103 to 296 s each on 16 vCPUs (AMD EPYC).", "levels of the glass in our DFT code, once with HSE06 and twice with dielectric-dependent PBE0, 6 runs (132 atoms): 271 to 443 s each on 16 vCPUs (AMD EPYC).", "melt and quench of the insulator on the channel with PET-MAD, 10 runs (265 atoms): 565 to 5,473 s each on 16 vCPUs (AMD EPYC, Intel Xeon).", "r²SCAN relaxation of the stack in our DFT code, 10 runs (265 atoms): 177 to 570 s each on 16 vCPUs (AMD EPYC, Intel Xeon)."]}